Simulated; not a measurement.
{"material": "amorphous SiO₂/largely crystalline HfO₂ with an oxide layer of 50% La and 50% Ta", "family": "dipole layers between amorphous silica and largely crystalline hafnia", "design": {"dopant": "La", "codopant": "Ta", "share": 50}, "added_cations_1e14_per_cm2": {"La": 3.63, "Ta": 3.63}, "method": "Learned potentials made this structure. NEP89 quenched the two films, and PET-MAD relaxed them, and then, with every mass set to 25 u, melted the middle of the stack at 5000 K, held it at 3200 K for 4.5 ps, cooled it to 1400 K in 9 ps and then to 100 K, and relaxed it. r²SCAN at 500 eV (PAW, Γ point, dipole correction) then relaxed it for up to 12 steps, towards 0.12 eV/Å. Atoms tagged 0 stayed where the potentials put them, and those tagged 2 moved as one body. The undoped stacks' and crystalline oxides' values were calculated beforehand in the DFT code, with the same PAW files. A threshold shift is the vacuum step of a blank, which is the same stack with a layer of HfO₂, less this stack's.", "check_against_measurements": "This method missed its check: for six elements, differences between mean shifts were 0.32 V off, where 0.25 was allowed and predicting no change gives 0.44. That supports a large change's direction, and not its size. The other quantities are unchecked.", "limits": "There is no silicon channel, gate metal or fixed charge, and the layer was put at the interface by hand. The potentials have no explicit long-range electrostatics. PET-MAD's energies favour large dipoles more than r²SCAN's do, so it probably exaggerates differences between layers. The slab's free faces can set its gap. The melt's height is fixed by an assumed volume for each oxide, which the added thickness mostly repeats.", "note": "This is one small glass. Its step scatters from glass to glass by 0.6 to 1.2 V, depending on the layer, so only the mean of many is a prediction. A state's shares are as the DFT code divides it among the atoms, and another division would give other shares.", "zero_of_the_shifts": "The blank only adds HfO₂ to HfO₂, which should shift nothing, yet its vacuum step lies 0.26 ± 0.05 V from that of the stack with no layer, for an unknown cause. So the zero of these shifts is unsure by about that much, and those from the blank were mostly more negative than the measured ones.", "threshold_shift_of_all_cells_V": {"mean": -0.384, "standard_error": 0.066, "cells": 128, "mean_from_the_stack_with_no_layer": -0.119}, "r2SCAN": {"vacuum_step_hafnia_less_silica_eV": -1.505, "slab_gap_eV": 4.216, "highest_filled_state_shares": {"Si": 0.0, "O": 0.95, "Hf": 0.05, "La": 0.0, "Ta": 0.0}, "lowest_empty_state_shares": {"Si": 0.0, "O": 0.25, "Hf": 0.04, "La": 0.42, "Ta": 0.29}, "threshold_shift_V": -0.111, "largest_force_left_eV_per_angstrom": 0.095, "dopants": {"La": {"effective_coordination_number": 6.61, "oxygen_bond_angstrom": 2.512, "share_of_its_oxygens_on_Si": 0.18, "share_of_its_oxygens_on_Hf": 0.64}, "Ta": {"effective_coordination_number": 4.6, "oxygen_bond_angstrom": 1.916, "share_of_its_oxygens_on_Si": 0.29, "share_of_its_oxygens_on_Hf": 0.35}}, "Si_O_Si_bridges": 44, "oxygens_on_one_Si": 8, "O_O_bonds": 0}, "structure_from_the_learned_potentials": {"cell_angstrom": [10.5, 10.5, 29.0], "elements": "Si O Si O O O O O O Si O O O O Si Si O Si O Si O O O O Si O Si Si O O Si O O Si Si Si O O O Si O Si O O O Si Si Si Si O O O O O O O O O O O Si Si O O Si O O Si O O O O Hf O O O O O O O O O O O Hf Hf Hf O Hf O O O O O Hf Hf O O Hf O Hf O O O Hf O O O O Hf Hf O O Hf O O O O Hf Hf O O Hf Hf O O Hf O O Hf O O O Hf Hf O O O Hf O Hf O Hf O La O O La O O O La O O O O O Ta O O Ta Ta O La O O O Ta", "tags": "111010101100101011100001100001100000100110101101111001101110001000011100111121222112111212221112212122221211222122212111211211122111122112212222111111111111111111111111", "positions_angstrom": [[6.138, 9.923, 13.54], [0.486, 0.98, 10.322], [2.438, 8.58, 11.546], [9.895, 1.526, 5.953], [5.945, 3.597, 12.602], [2.95, 8.216, 5.231], [5.243, 0.533, 14.234], [3.954, 6.67, 8.656], [8.549, 2.988, 12.357], [9.828, 2.888, 13.31], [7.539, 0.433, 5.185], [5.524, 9.154, 5.156], [1.458, 7.276, 11.488], [8.316, 4.594, 7.597], [6.744, 9.104, 10.649], [4.426, 3.384, 8.479], [10.44, 0.045, 15.387], [7.21, 4.578, 8.801], [1.94, 3.008, 10.051], [0.412, 2.685, 6.496], [1.203, 8.597, 7.142], [1.874, 0.763, 8.121], [1.94, 2.366, 6.08], [7.349, 6.075, 9.438], [8.114, 6.43, 10.829], [10.326, 4.081, 5.931], [7.068, 9.426, 5.626], [8.041, 10.284, 8.226], [0.317, 2.795, 8.125], [5.615, 8.461, 9.702], [1.305, 0.878, 11.739], [9.375, 7.399, 7.177], [2.1, 6.208, 6.725], [9.219, 7.242, 5.559], [4.06, 9.236, 5.886], [2.875, 1.327, 6.931], [0.475, 1.813, 12.816], [3.12, 4.274, 8.151], [8.546, 5.795, 5.234], [7.292, 3.868, 11.77], [7.73, 10.391, 13.862], [1.636, 7.568, 5.953], [7.782, 7.968, 11.169], [5.764, 4.244, 8.126], [7.36, 3.62, 10.137], [3.209, 2.887, 11.093], [8.265, 1.59, 6.062], [4.21, 8.258, 8.944], [0.544, 6.812, 10.248], [4.474, 2.963, 10.058], [7.597, 10.164, 9.758], [0.289, 7.352, 5.026], [3.415, 0.221, 5.887], [9.702, 6.083, 10.751], [3.081, 8.797, 10.033], [9.588, 9.929, 7.89], [7.581, 5.461, 12.008], [2.854, 1.397, 11.702], [6.101, 9.848, 11.921], [7.849, 1.303, 7.64], [10.303, 8.498, 7.94], [2.657, 5.803, 8.2], [1.423, 5.92, 9.242], [7.112, 9.356, 7.258], [8.732, 4.411, 6.053], [4.313, 8.902, 7.437], [8.168, 8.371, 5.025], [1.158, 1.88, 9.15], [1.439, 9.798, 12.055], [0.025, 8.14, 9.48], [4.19, 2.051, 7.576], [7.878, 3.098, 5.56], [3.683, 7.922, 14.642], [0.314, 8.404, 17.068], [0.898, 0.466, 20.191], [9.056, 8.522, 19.104], [0.784, 4.064, 23.974], [7.689, 0.426, 20.276], [4.286, 4.064, 23.974], [0.785, 9.313, 23.975], [9.537, 1.654, 21.965], [4.235, 3.028, 20.102], [2.392, 8.753, 18.572], [7.785, 9.312, 23.974], [7.755, 9.954, 18.478], [0.872, 4.497, 18.502], [5.959, 6.877, 19.801], [4.287, 9.312, 23.974], [2.535, 7.15, 19.868], [6.036, 9.63, 22.155], [6.034, 1.656, 21.965], [9.537, 9.629, 22.154], [9.949, 7.588, 14.423], [0.891, 3.01, 19.985], [9.672, 1.931, 19.699], [2.535, 8.162, 23.545], [4.282, 6.872, 23.912], [7.972, 9.484, 16.431], [9.536, 2.913, 23.547], [1.77, 6.987, 15.026], [4.286, 5.497, 22.444], [7.788, 4.063, 23.975], [7.788, 6.871, 23.915], [4.287, 1.622, 23.921], [9.577, 6.76, 19.888], [2.535, 4.381, 22.156], [3.311, 3.005, 14.931], [4.394, 5.941, 14.459], [9.536, 4.377, 22.152], [6.036, 2.912, 23.548], [9.536, 8.161, 23.546], [6.486, 8.348, 18.504], [0.786, 6.871, 23.919], [4.287, 0.25, 22.449], [2.53, 6.908, 21.961], [4.264, 0.457, 20.264], [0.786, 1.622, 23.92], [3.508, 8.307, 12.704], [4.218, 4.449, 18.627], [0.483, 9.435, 18.844], [2.538, 1.66, 21.966], [4.308, 5.67, 20.301], [6.001, 1.865, 19.783], [2.536, 2.914, 23.549], [4.352, 8.172, 19.948], [0.839, 5.642, 20.295], [2.637, 1.777, 19.719], [6.037, 4.38, 22.156], [6.037, 6.905, 21.963], [4.253, 9.537, 18.413], [7.735, 6.007, 20.326], [5.79, 5.765, 18.082], [3.036, 0.71, 17.945], [7.787, 0.247, 22.447], [0.785, 5.499, 22.445], [5.663, 3.082, 18.068], [5.904, 0.423, 18.26], [7.786, 1.621, 23.917], [0.787, 0.25, 22.448], [0.717, 8.08, 20.253], [7.788, 5.496, 22.445], [9.539, 6.905, 21.963], [6.036, 8.162, 23.544], [2.537, 9.633, 22.157], [7.898, 3.91, 17.311], [8.745, 5.589, 15.65], [2.59, 3.235, 18.018], [1.327, 2.302, 15.996], [10.491, 4.384, 13.59], [10.118, 2.907, 17.83], [2.578, 5.784, 18.365], [5.014, 1.666, 16.159], [4.546, 8.504, 16.596], [9.455, 2.34, 14.801], [9.584, 0.423, 18.292], [7.869, 2.851, 19.518], [5.823, 3.698, 15.291], [4.567, 4.14, 13.942], [9.609, 5.526, 18.338], [7.535, 1.632, 16.447], [10.45, 5.726, 14.95], [0.731, 8.704, 15.329], [0.825, 4.682, 16.268], [6.644, 7.452, 16.215], [2.426, 9.491, 15.075], [3.362, 3.919, 12.312], [5.827, 8.465, 14.243], [8.569, 0.519, 15.387]]}, "structure_after_r2SCAN": {"cell_angstrom": [10.5, 10.5, 29.0], "elements": "Si O Si O O O O O O Si O O O O Si Si O Si O Si O O O O Si O Si Si O O Si O O Si Si Si O O O Si O Si O O O Si Si Si Si O O O O O O O O O O O Si Si O O Si O O Si O O O O Hf O O O O O O O O O O O Hf Hf Hf O Hf O O O O O Hf Hf O O Hf O Hf O O O Hf O O O O Hf Hf O O Hf O O O O Hf Hf O O Hf Hf O O Hf O O Hf O O O Hf Hf O O O Hf O Hf O Hf O La O O La O O O La O O O O O Ta O O Ta Ta O La O O O Ta", "tags": "111010101100101011100001100001100000100110101101111001101110001000011100111121222112111212221112212122221211222122212111211211122111122112212222111111111111111111111111", "positions_angstrom": [[6.244, 9.479, 13.366], [0.54, 0.872, 10.293], [2.583, 8.418, 11.477], [9.895, 1.526, 5.953], [6.076, 3.236, 12.459], [2.95, 8.216, 5.231], [5.305, -0.046, 14.183], [3.954, 6.67, 8.656], [8.661, 2.678, 12.149], [9.878, 2.552, 13.168], [7.539, 0.433, 5.185], [5.524, 9.154, 5.156], [1.544, 7.168, 11.403], [8.316, 4.594, 7.597], [6.808, 8.944, 10.566], [4.426, 3.384, 8.479], [10.622, -0.396, 15.011], [7.221, 4.515, 8.783], [1.936, 2.96, 10.08], [0.412, 2.685, 6.496], [1.203, 8.597, 7.142], [1.874, 0.763, 8.121], [1.94, 2.366, 6.08], [7.352, 5.963, 9.499], [8.149, 6.277, 10.873], [10.326, 4.081, 5.931], [7.068, 9.426, 5.626], [8.041, 10.284, 8.226], [0.317, 2.795, 8.125], [5.735, 8.316, 9.562], [1.429, 0.68, 11.65], [9.375, 7.399, 7.177], [2.1, 6.208, 6.725], [9.219, 7.242, 5.559], [4.06, 9.236, 5.886], [2.875, 1.327, 6.931], [0.607, 1.519, 12.802], [3.12, 4.274, 8.151], [8.546, 5.795, 5.234], [7.41, 3.616, 11.652], [7.831, 9.999, 13.58], [1.636, 7.568, 5.953], [7.804, 7.819, 11.195], [5.764, 4.244, 8.126], [7.434, 3.459, 10.022], [3.244, 2.79, 11.065], [8.265, 1.59, 6.062], [4.278, 8.23, 8.909], [0.544, 6.762, 10.216], [4.494, 2.929, 10.033], [7.666, 10.066, 9.762], [0.289, 7.352, 5.026], [3.415, 0.221, 5.887], [9.742, 5.999, 10.762], [3.182, 8.794, 9.994], [9.588, 9.929, 7.89], [7.668, 5.205, 12.0], [2.949, 1.259, 11.593], [6.039, 9.649, 11.777], [7.849, 1.303, 7.64], [10.303, 8.498, 7.94], [2.657, 5.803, 8.2], [1.386, 5.871, 9.185], [7.112, 9.356, 7.258], [8.732, 4.411, 6.053], [4.313, 8.902, 7.437], [8.168, 8.371, 5.025], [1.152, 1.858, 9.147], [1.603, 9.626, 12.034], [0.015, 8.102, 9.477], [4.19, 2.051, 7.576], [7.878, 3.098, 5.56], [3.892, 7.497, 14.465], [0.532, 7.864, 16.678], [1.199, -0.256, 19.865], [9.359, 7.802, 18.755], [1.104, 3.307, 23.629], [8.001, -0.311, 19.934], [4.606, 3.307, 23.629], [1.105, 8.556, 23.63], [9.857, 0.898, 21.62], [4.542, 2.306, 19.789], [2.682, 8.04, 18.244], [8.105, 8.555, 23.629], [8.055, 9.239, 18.122], [1.207, 3.806, 18.17], [6.279, 6.17, 19.45], [4.607, 8.555, 23.63], [2.836, 6.445, 19.539], [6.356, 8.873, 21.81], [6.354, 0.9, 21.62], [9.857, 8.872, 21.809], [10.188, 7.116, 14.05], [1.216, 2.301, 19.646], [10.005, 1.213, 19.352], [2.855, 7.405, 23.2], [4.602, 6.115, 23.567], [8.224, 8.867, 16.051], [9.856, 2.156, 23.202], [1.997, 6.534, 14.724], [4.606, 4.74, 22.099], [8.108, 3.306, 23.63], [8.108, 6.114, 23.57], [4.607, 0.866, 23.577], [9.881, 6.046, 19.554], [2.855, 3.624, 21.811], [3.563, 2.542, 14.743], [4.744, 5.549, 14.421], [9.856, 3.62, 21.807], [6.356, 2.155, 23.203], [9.856, 7.404, 23.201], [6.784, 7.651, 18.169], [1.106, 6.114, 23.574], [4.607, -0.507, 22.104], [2.85, 6.151, 21.616], [4.573, -0.28, 19.959], [1.106, 0.865, 23.576], [3.691, 8.016, 12.547], [4.534, 3.761, 18.322], [0.786, 8.728, 18.527], [2.858, 0.903, 21.622], [4.637, 4.948, 19.973], [6.353, 1.156, 19.481], [2.856, 2.157, 23.204], [4.654, 7.438, 19.628], [1.158, 4.919, 19.958], [2.955, 1.076, 19.403], [6.357, 3.623, 21.812], [6.357, 6.148, 21.618], [4.561, 8.849, 18.151], [8.044, 5.278, 19.975], [6.074, 5.092, 17.73], [3.365, 0.018, 17.672], [8.107, -0.51, 22.102], [1.105, 4.742, 22.1], [6.03, 2.432, 17.846], [6.196, -0.264, 17.964], [8.106, 0.864, 23.572], [1.107, -0.507, 22.103], [1.016, 7.353, 19.919], [8.108, 4.74, 22.1], [9.859, 6.148, 21.618], [6.356, 7.405, 23.2], [2.857, 8.876, 21.813], [8.199, 3.268, 16.979], [8.982, 5.185, 15.463], [2.938, 2.545, 17.669], [1.486, 1.771, 15.564], [10.59, 4.023, 13.354], [10.475, 2.197, 17.467], [2.897, 5.095, 18.039], [5.143, 1.122, 16.036], [4.805, 7.923, 16.309], [9.464, 1.972, 14.631], [9.887, -0.283, 17.951], [8.224, 2.14, 19.222], [6.082, 3.238, 15.166], [4.8, 3.741, 13.868], [9.938, 4.802, 18.026], [7.734, 0.99, 16.28], [10.688, 5.309, 14.731], [0.92, 8.274, 14.965], [1.08, 4.146, 15.959], [6.859, 6.734, 15.799], [2.631, 9.051, 14.9], [3.46, 3.764, 12.317], [6.061, 7.96, 13.938], [8.726, -0.022, 15.12]]}, "run_times": ["melt and quench of 2 cells with the learned potential PET-MAD, 64 runs (168 atoms): 2,310 to 6,753 s each on 4 vCPUs (AMD EPYC, Intel Xeon).", "r²SCAN relaxation, 128 runs (168 atoms): 128 to 709 s each on 16 vCPUs (AMD EPYC, Intel Xeon).", "HSE06 single point, 4 runs (168 atoms): 451 to 754 s each on 16 vCPUs (AMD EPYC)."]}